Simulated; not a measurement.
{"formula": "Ba2CrO4", "space_group": "Pnma", "property": "vacancy", "of": {"defect": "Cr vacancy", "charge": 0}, "method": {"name": "r²SCAN+U (U = 1 eV on Cr) supercell, relaxed in a fixed cell", "program": "dft", "known_error": ""}, "notes": ["It is in a ferrimagnetic supercell of 112 atoms that repeats every 13.0 Å.", "With a U, the energy of elemental Cr has a shift that is fitted to measured formation enthalpies.", "In the compound the chemical potential of Cr is at most its element's, and wherever it is lower, the vacancy costs less by as much.", "Only the neutral defect was calculated, though in a crystal with a gap a charged one may cost less.", "The remaining notes are on the crystal's structure and ground state.", "In our tests on oxides, the gap in r²SCAN with a U missed measured ones by 0.5 eV on average, and was about as often too wide as too narrow.", "r²SCAN+U can choose the wrong magnetic order, or give one to a crystal that really has none."], "caution": "The crystal's structure or ground state is in some doubt; see the notes after the results.", "structure": {"cell": {"a": 7.637, "b": 5.9, "c": 10.526}, "sites": [["Ba", "4c", 0.0059, 0.25, 0.1961], ["Ba", "4c", 0.3494, 0.25, 0.9262], ["Cr", "4c", 0.2816, 0.25, 0.5783], ["O", "4c", 0.0107, 0.25, 0.9197], ["O", "4c", 0.1888, 0.25, 0.4217], ["O", "8d", 0.1915, 0.0046, 0.648]], "relaxed_in": "r²SCAN+U (U = 1 eV on Cr)", "starting_structure": "a calculated one from the Materials Project"}, "values": {"formation_energy_with_its_atom_put_in_its_element_eV": 6.55, "element_as": "Cr's fitted energy", "change_of_net_moment_muB": 0.0}, "ground_state": {"method": "r²SCAN+U", "program": "dft", "energy_above_hull_meV_per_atom": 0, "magnetic_order": "ferrimagnetic", "kind_of_order_is_decided_in_this_method": false}, "notes_on_the_results": {"notes": ["A magnetic order or a slight distortion makes its Cr atoms unlike, and this is the cheapest that was calculated.", "Relaxing moves the nearest atoms: 4 O by 0.30 Å outwards on average. The distances that shorten by 0.4 Å or more, to under 3.6 Å, are 1 Ba–Ba from 3.97 to 3.37 Å, 3 Ba–Ba from 4.02 to 3.50 Å, 2 Ba–O from 3.48 to 2.46 Å, 2 Ba–O from 3.07 to 2.57 Å, 1 Ba–O from 3.84 to 2.63 Å, 1 Ba–O from 3.19 to 2.71 Å and 1 more, which may include new bonds. One further Ba atom moves by 1.6 Å.", "The crystal's gap in r²SCAN+U is 1.83 eV, and the vacancy leaves 4.0 empty states in it, about 1.2 eV above the valence band, and 4.0 empty states about 0.3 eV above the valence band.", "If Cr's charge in the crystal is +4, as was assumed, its vacancy leaves four holes. A U can hold them on single atoms, so relaxations were started with them on chosen atoms, and with none chosen. In the lowest, they go partly to 1 Cr at 5.3 Å, 2 Cr at 6.1 Å and 1 Cr at 7.6 Å from the empty site. The moment within those atoms' spheres is 0.8 μB, against 1.5 in the crystal. Of the three starts, one ended in that state. The start on 2 Cr at 4.7 Å and 2 Cr at 5.3 Å ended with them on 2 Cr at 5.3 Å, 1 Cr at 6.1 Å and 1 Cr at 7.6 Å, at about the same energy. The start with none chosen ended with them on 2 Cr at 5.3 Å and 2 Cr at 6.1 Å, 0.03 eV higher, and with a net moment of 14.0 μB in the cell against the lowest's 16.0. No start put a lone hole on a single anion. Other placements may be lower.", "A learned potential (PET-OMat) gave DFT its first guesses. It also pushed the atoms around this vacancy to look for other minima, and the lowest that it reached in that way led DFT to the same energy as another starting structure. Four further starting structures for DFT, on one of the sites, had a new bond between two of the vacancy's anions, or one anion moved into the empty site. Those gave no clearly lower form. Also relaxed: another Cr, at the same energy (its largest move is Ba's 1.56 Å and its shortest new contact is Ba–O at 2.45 Å); a third Cr, 0.02 eV higher (its largest move is Ba's 1.56 Å and its shortest new contact is Ba–O at 2.44 Å); a fourth Cr, 0.03 eV higher (its largest move is Ba's 1.57 Å and its shortest new contact is Ba–O at 2.44 Å); Cr from a starting structure with bonded anions, 1.10 eV higher; Cr from a starting structure with bonded anions, 1.34 eV higher; Cr from a starting structure with an anion in the empty site, 2.46 eV higher.", "The remaining notes are on the crystal's structure and ground state.", "The magnetic order is undecided, since the lowest states are too close to rank with confidence.", "The gap depends on the order: in r²SCAN+U and on the same k-points, another state, with opposed spins and no net moment, has a gap that is 0.08 eV wider."]}, "run_times": {"this_property": ["The learned potential PET-OMat, relaxations of a supercell with a vacancy (111 atoms, 4 defect positions): 7.0 min on 16 vCPUs (AMD EPYC).", "r²SCAN+U relaxation in a fixed cell, 39 runs (4 k-points, spin-polarised): from 7.8 min (111 atoms, 17 steps) to 30 min (111 atoms, 30 steps) on 16 vCPUs (Intel Xeon), summing to 11 h.", "r²SCAN+U single point (28 atoms, 16 k-points, spin-polarised): 36 s on 4 vCPUs (Intel Xeon).", "r²SCAN+U single point, 6 runs (spin-polarised): from 22 s (28 atoms, 32 k-points) to 5.3 min (112 atoms, 2×2×2 k-mesh) on 16 vCPUs (Intel Xeon), summing to 17 min.", "Together these used 178 vCPU-hours.", "Its runs, timed or not, include those on the perfect crystal, but not any shared ones behind its element's energy."]}}